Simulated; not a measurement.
{"material": "WN on 3C-SiC(001)", "family": "contacts to silicon carbide", "design": {"semiconductor": "3C-SiC", "face": "(001)", "contact": "WN"}, "name": "WN on 3C-SiC(001)", "semiconductor": "3C-SiC", "semiconductor_face": "(001)", "contact": "WN", "contact_structure": "WC type", "contact_space_group": "P-6m2", "spin": "none, so any magnetic order is left out", "terminating_element": null, "segregated_element": null, "method": "Periodic cells of alternating semiconductor and contact, each with two interfaces and its own orientation of the contact, which takes the strain. The learned potential PET-MAD chose each cell's endings and arrangement. Our DFT code then relaxed all but the semiconductor's middle in r²SCAN (PAW, 480 eV). A barrier joins r²SCAN's Fermi level to the bulk's HSE06 band edges through the electrostatic potential in that middle, with spin–orbit coupling in the valence edge. It and the interface energy are means of the cell's two interfaces. The interface energy is against the bulk semiconductor and the strained contact, whose strain energy is the learned potential's, at the chemical potentials given, which are in the middle of any range that is left free, and against the pure element for any added atoms. That with no reservoir has each cell at the potentials that favour it least, of those that the two crystals allow. A relaxation has settled once its forces are under 0.12 eV/Å and the next step promises under 0.03 eV, or once they are under 0.35 eV/Å and two steps have gained under 0.03 eV.", "check_against_measurements": {"summary": "This method failed its comparison with measurements on such contacts. Against 8 published barriers of cleanly laid or reacted contacts on bare 6H-SiC, it was 0.39 eV off (root mean square), and 0.18 eV too high on average. Seven more, on oxygen-covered 3C-SiC, were 0.71 eV too low. Over all 15, the difference between two contacts was 0.51 eV off, which is worse than the 0.41 eV of predicting none, and had the right sign in only 12 of 23 pairs that differ by 0.2 eV or more. Most compounds, and interface energies, are unchecked. The calculated gaps are 0.11 to 0.14 eV under the measured ones in Hara's thesis (Kyoto University). So these values are this method's, and aren't known to be a real contact's.", "properties": {}}, "notes": ["every interface is clean and at 0 K; the search lets the outer 3 to 4 Å of each crystal mix, which for a reactive metal can take up most or all of the contact, as that may be only 11 Å thick", "the search is short and can miss the lowest arrangement, and the barriers have no image lowering or band bending", "the k-mesh is shifted to leave out the zone's centre, so states at a band's very edge aren't sampled; a negative barrier means that the Fermi level lies in the band, and its size is rough", "VASP supplied the band edges' small steps from the k-mesh to the true extrema, and the spin–orbit shift"], "caution": "Some of these results are doubtful; see the notes after them.", "electron_barrier_eV": 0.23, "hole_barrier_eV": 1.99, "hse06_band_gap_eV": 2.22, "interface_energy_J_per_m2": 0.08, "interface_energy_with_no_reservoir_J_per_m2": 0.58, "values_are": "means over the cells", "cells_without_a_result": 0, "barrier_standard_error_eV": 0.2, "barrier_standard_error_is": "from the difference between a cell's two interfaces", "chemical_potentials_against_the_elements_eV": {"Si": -0.36, "C": -0.36, "W": -0.16, "N": -0.16}, "cells": [{"contact_face": "(10-10)", "contact_strains_percent": [-3.4, -4.9], "area_angstrom2": 37.9, "formula": "C36N30Si40W23", "electron_barrier_eV": 0.32, "hole_barrier_eV": 1.91, "interface_energy_J_per_m2": -0.37, "rough_electron_barriers_at_the_semiconductors_upper_and_lower_faces_from_the_field_in_its_middle_eV": [0.71, -0.08], "k_mesh": [4, 4, 1], "largest_force_eV_per_angstrom": 0.111, "relaxation_settled": true, "thickest_mixed_layer_angstrom": 0.0, "contact_atoms": 53, "contact_atoms_over_3.6_angstrom_from_the_semiconductors": 33, "structure_from_the_learned_potential": {"lattice_angstrom": [[6.157, 0.0, 0.0], [0.0, 6.157, 0.0], [-1.99, -2.541, 34.899]], "species": ["N", "N", "N", "N", "N", "W", "W", "W", "N", "N", "N", "N", "N", "Si", "Si", "Si", "Si", "C", "C", "C", "C", "Si", "Si", "Si", "Si", "C", "C", "C", "C", "Si", "Si", "Si", "Si", "C", "C", "C", "C", "Si", "Si", "Si", "Si", "C", "C", "C", "C", "Si", "Si", "Si", "Si", "C", "C", "C", "C", "Si", "Si", "Si", "Si", "C", "C", "C", "C", "Si", "Si", "Si", "Si", "C", "C", "C", "C", "Si", "Si", "Si", "Si", "C", "C", "C", "C", "Si", "Si", "Si", "Si", "C", "C", "C", "C", "Si", "Si", "Si", "Si", "N", "N", "N", "N", "N", "W", "W", "W", "W", "W", "N", "N", "N", "N", "N", "W", "W", "W", "W", "W", "N", "N", "N", "N", "N", "W", "W", "W", "W", "W", "N", "N", "N", "N", "N", "W", "W", "W", "W", "W"], "cartesian_positions_angstrom": [[3.243, 1.613, -14.341], [5.667, 2.82, -14.311], [2.014, 4.068, -14.301], [0.723, 0.356, -14.266], [4.433, 5.291, -14.269], [4.406, 2.235, -12.654], [5.764, 5.868, -12.597], [3.033, 4.639, -12.542], [1.255, 5.137, -11.828], [3.96, 0.388, -11.824], [4.917, 4.114, -11.814], [2.634, 2.652, -11.803], [6.124, 1.478, -11.406], [1.511, 1.874, -10.637], [4.712, 1.271, -10.348], [1.809, 4.8, -10.241], [4.298, 4.454, -10.205], [1.636, 0.232, -9.333], [1.45, 3.195, -9.317], [4.53, 2.888, -9.25], [4.688, 6.014, -9.206], [6.111, 3.079, -8.19], [0.081, 0.018, -8.182], [3.007, 3.042, -8.164], [3.106, 0.043, -8.153], [3.062, 4.618, -7.108], [0.017, 4.622, -7.102], [0.007, 1.548, -7.09], [3.068, 1.544, -7.047], [4.619, 4.63, -6.007], [1.539, 4.607, -5.988], [4.623, 1.552, -5.984], [1.532, 1.533, -5.971], [1.535, -0.01, -4.9], [1.539, 3.075, -4.898], [4.617, 0.006, -4.909], [4.622, 3.093, -4.909], [3.079, 3.079, -3.81], [3.079, 0.0, -3.81], [6.157, 3.079, -3.81], [6.157, 0.0, -3.81], [3.079, 4.618, -2.721], [3.079, 1.539, -2.721], [6.157, 4.618, -2.721], [6.157, 1.539, -2.721], [4.618, 1.539, -1.633], [4.618, 4.618, -1.633], [1.539, 1.539, -1.633], [1.539, 4.618, -1.633], [4.618, 3.079, -0.544], [4.618, 0.0, -0.544], [1.539, 3.079, -0.544], [1.539, 0.0, -0.544], [0.0, 0.0, 0.544], [0.0, 3.079, 0.544], [3.079, 0.0, 0.544], [3.079, 3.079, 0.544], [0.0, 1.539, 1.633], [0.0, 4.618, 1.633], [3.079, 1.539, 1.633], [3.079, 4.618, 1.633], [1.539, 4.618, 2.721], [1.539, 1.539, 2.721], [4.618, 4.618, 2.721], [4.618, 1.539, 2.721], [1.539, 0.0, 3.81], [1.539, 3.079, 3.81], [4.618, 0.0, 3.81], [4.618, 3.079, 3.81], [3.085, 3.078, 4.91], [3.072, -0.002, 4.91], [6.161, 3.069, 4.889], [6.154, 0.006, 4.889], [0.001, 4.616, 5.949], [6.157, 1.537, 5.99], [3.079, 1.538, 6.003], [3.079, 4.616, 6.027], [4.671, 4.556, 7.078], [1.488, 4.673, 7.079], [4.625, 1.465, 7.095], [1.533, 1.607, 7.094], [4.492, 2.974, 8.157], [1.667, 0.098, 8.158], [1.319, 3.161, 8.209], [4.84, 6.067, 8.209], [3.254, 5.782, 9.138], [2.907, 3.445, 9.138], [5.866, 2.99, 9.384], [0.293, 0.082, 9.383], [6.159, 1.536, 10.373], [1.11, 5.27, 10.622], [5.047, 3.956, 10.623], [2.548, 2.76, 10.661], [3.612, 0.31, 10.661], [1.257, 2.15, 12.017], [4.902, 0.918, 12.019], [2.42, 5.852, 12.064], [3.737, 3.372, 12.065], [6.158, 4.612, 12.099], [0.584, 0.336, 12.97], [5.569, 2.729, 12.968], [4.312, 5.236, 12.976], [1.842, 3.988, 12.975], [3.078, 1.534, 12.973], [3.078, 4.608, 14.622], [5.538, 5.844, 14.638], [1.841, 0.914, 14.62], [4.312, 2.149, 14.619], [0.616, 3.37, 14.63], [1.227, 5.219, 15.514], [3.686, 0.301, 15.513], [6.15, 1.529, 15.526], [2.459, 2.756, 15.513], [4.923, 3.989, 15.522], [3.69, 3.354, 17.185], [6.152, 4.613, 17.202], [2.458, 5.839, 17.167], [4.92, 0.903, 17.208], [1.223, 2.164, 17.202], [1.854, 3.996, 18.093], [4.279, 5.198, 18.068], [0.632, 0.312, 18.068], [3.057, 1.517, 18.088], [5.529, 2.758, 18.084], [4.305, 2.142, 19.768], [0.595, 3.372, 19.785], [3.079, 4.601, 19.76], [5.536, 5.832, 19.707], [1.845, 0.903, 19.75]]}, "structure_relaxed_in_r2scan": {"lattice_angstrom": [[6.157, 0.0, 0.0], [0.0, 6.157, 0.0], [-1.973, -2.456, 34.915]], "species": ["N", "N", "N", "N", "N", "W", "W", "W", "N", "N", "N", "N", "N", "Si", "Si", "Si", "Si", "C", "C", "C", "C", "Si", "Si", "Si", "Si", "C", "C", "C", "C", "Si", "Si", "Si", "Si", "C", "C", "C", "C", "Si", "Si", "Si", "Si", "C", "C", "C", "C", "Si", "Si", "Si", "Si", "C", "C", "C", "C", "Si", "Si", "Si", "Si", "C", "C", "C", "C", "Si", "Si", "Si", "Si", "C", "C", "C", "C", "Si", "Si", "Si", "Si", "C", "C", "C", "C", "Si", "Si", "Si", "Si", "C", "C", "C", "C", "Si", "Si", "Si", "Si", "N", "N", "N", "N", "N", "W", "W", "W", "W", "W", "N", "N", "N", "N", "N", "W", "W", "W", "W", "W", "N", "N", "N", "N", "N", "W", "W", "W", "W", "W", "N", "N", "N", "N", "N", "W", "W", "W", "W", "W"], "cartesian_positions_angstrom": [[3.213, 1.546, -14.318], [5.665, 2.746, -14.303], [2.002, 3.994, -14.305], [0.696, 0.28, -14.273], [4.425, 5.215, -14.272], [4.421, 2.15, -12.678], [5.755, 5.801, -12.61], [3.016, 4.569, -12.576], [1.252, 5.055, -11.821], [3.981, 0.283, -11.885], [4.89, 4.056, -11.854], [2.622, 2.608, -11.786], [6.149, 1.389, -11.437], [1.519, 1.84, -10.643], [4.701, 1.298, -10.38], [1.799, 4.774, -10.234], [4.326, 4.445, -10.228], [1.63, 0.21, -9.331], [1.462, 3.17, -9.311], [4.559, 2.9, -9.251], [4.672, 6.033, -9.226], [6.123, 3.078, -8.188], [0.074, 0.022, -8.196], [3.024, 3.033, -8.173], [3.103, 0.038, -8.159], [3.064, 4.612, -7.113], [0.016, 4.626, -7.106], [0.009, 1.546, -7.089], [3.073, 1.539, -7.051], [4.619, 4.631, -6.013], [1.539, 4.608, -5.995], [4.626, 1.551, -5.988], [1.533, 1.532, -5.977], [1.536, -0.009, -4.902], [1.54, 3.075, -4.9], [4.616, 0.005, -4.91], [4.622, 3.092, -4.911], [3.079, 3.079, -3.81], [3.079, 0.0, -3.81], [6.157, 3.079, -3.81], [6.157, 0.0, -3.81], [3.079, 4.618, -2.721], [3.079, 1.539, -2.721], [6.157, 4.618, -2.721], [6.157, 1.539, -2.721], [4.618, 1.539, -1.633], [4.618, 4.618, -1.633], [1.539, 1.539, -1.633], [1.539, 4.618, -1.633], [4.618, 3.079, -0.544], [4.618, 0.0, -0.544], [1.539, 3.079, -0.544], [1.539, 0.0, -0.544], [0.0, 0.0, 0.544], [0.0, 3.079, 0.544], [3.079, 0.0, 0.544], [3.079, 3.079, 0.544], [0.0, 1.539, 1.633], [0.0, 4.618, 1.633], [3.079, 1.539, 1.633], [3.079, 4.618, 1.633], [1.539, 4.618, 2.721], [1.539, 1.539, 2.721], [4.618, 4.618, 2.721], [4.618, 1.539, 2.721], [1.539, 0.0, 3.81], [1.539, 3.079, 3.81], [4.618, 0.0, 3.81], [4.618, 3.079, 3.81], [3.087, 3.079, 4.918], [3.07, -0.0, 4.918], [6.161, 3.071, 4.892], [6.153, 0.007, 4.893], [0.0, 4.618, 5.952], [6.157, 1.539, 5.982], [3.079, 1.539, 6.006], [3.079, 4.618, 6.033], [4.673, 4.561, 7.089], [1.485, 4.674, 7.09], [4.634, 1.468, 7.098], [1.524, 1.611, 7.099], [4.493, 2.975, 8.159], [1.666, 0.103, 8.16], [1.31, 3.157, 8.212], [4.847, 6.078, 8.211], [3.256, 5.79, 9.125], [2.904, 3.442, 9.125], [5.861, 2.994, 9.388], [0.294, 0.087, 9.384], [6.154, 1.538, 10.383], [1.104, 5.308, 10.633], [5.047, 3.93, 10.638], [2.554, 2.785, 10.676], [3.61, 0.28, 10.677], [1.265, 2.16, 12.037], [4.895, 0.914, 12.049], [2.423, 5.849, 12.08], [3.732, 3.37, 12.091], [6.156, 4.617, 12.108], [0.583, 0.334, 12.96], [5.575, 2.737, 12.964], [4.318, 5.226, 12.97], [1.837, 3.999, 12.971], [3.078, 1.521, 12.972], [3.079, 4.619, 14.59], [5.543, 5.843, 14.612], [1.846, 0.922, 14.589], [4.303, 2.146, 14.59], [0.623, 3.368, 14.594], [1.233, 5.208, 15.526], [3.688, 0.322, 15.556], [6.185, 1.537, 15.533], [2.462, 2.76, 15.548], [4.92, 3.995, 15.555], [3.679, 3.328, 17.218], [6.14, 4.669, 17.247], [2.434, 5.84, 17.186], [4.93, 0.901, 17.347], [1.241, 2.151, 17.236], [1.83, 4.005, 18.108], [4.236, 5.164, 18.06], [0.646, 0.346, 18.112], [3.075, 1.507, 18.129], [5.561, 2.782, 18.095], [4.311, 2.146, 19.786], [0.604, 3.388, 19.802], [3.068, 4.619, 19.778], [5.53, 5.84, 19.714], [1.847, 0.913, 19.77]]}}, {"contact_face": "(10-10)", "contact_strains_percent": [1.8, 0.3], "area_angstrom2": 75.8, "formula": "C88N54Si96W44", "electron_barrier_eV": 0.15, "hole_barrier_eV": 2.07, "interface_energy_J_per_m2": 0.53, "rough_electron_barriers_at_the_semiconductors_upper_and_lower_faces_from_the_field_in_its_middle_eV": [0.22, 0.08], "k_mesh": [4, 4, 1], "largest_force_eV_per_angstrom": 0.159, "relaxation_settled": true, "thickest_mixed_layer_angstrom": 0.0, "contact_atoms": 98, "contact_atoms_over_3.6_angstrom_from_the_semiconductors": 60, "structure_from_the_learned_potential": {"lattice_angstrom": [[6.157, 6.157, 0.0], [-6.157, 6.157, 0.0], [-1.454, 2.22, 38.922]], "species": ["W", "W", "W", "W", "W", "W", "W", "W", "W", "N", "N", "N", "N", "N", "N", "N", "N", "N", "W", "W", "W", "W", "W", "W", "W", "W", "N", "N", "N", "N", "N", "N", "N", "N", "N", "Si", "Si", "Si", "Si", "Si", "Si", "Si", "Si", "C", "C", "C", "C", "C", "C", "C", "C", "Si", "Si", "Si", "Si", "Si", "Si", "Si", "Si", "C", "C", "C", "C", "C", "C", "C", "C", "Si", "Si", "Si", "Si", "Si", "Si", "Si", "Si", "C", "C", "C", "C", "C", "C", "C", "C", "Si", "Si", "Si", "Si", "Si", "Si", "Si", "Si", "C", "C", "C", "C", "C", "C", "C", "C", "Si", "Si", "Si", "Si", "Si", "Si", "Si", "Si", "C", "C", "C", "C", "C", "C", "C", "C", "Si", "Si", "Si", "Si", "Si", "Si", "Si", "Si", "C", "C", "C", "C", "C", "C", "C", "C", "Si", "Si", "Si", "Si", "Si", "Si", "Si", "Si", "C", "C", "C", "C", "C", "C", "C", "C", "Si", "Si", "Si", "Si", "Si", "Si", "Si", "Si", "C", "C", "C", "C", "C", "C", "C", "C", "Si", "Si", "Si", "Si", "Si", "Si", "Si", "Si", "C", "C", "C", "C", "C", "C", "C", "C", "Si", "Si", "Si", "Si", "Si", "Si", "Si", "Si", "C", "C", "C", "C", "C", "C", "C", "C", "Si", "Si", "Si", "Si", "Si", "Si", "Si", "Si", "C", "C", "C", "C", "C", "C", "C", "C", "Si", "Si", "Si", "Si", "Si", "Si", "Si", "Si", "N", "N", "N", "N", "N", "N", "N", "N", "N", "W", "W", "W", "W", "W", "W", "W", "W", "W", "N", "N", "N", "N", "N", "N", "N", "N", "N", "W", "W", "W", "W", "W", "W", "W", "W", "W", "N", "N", "N", "N", "N", "N", "N", "N", "N", "W", "W", "W", "W", "W", "W", "W", "W", "W", "N", "N", "N", "N", "N", "N", "N", "N", "N"], "cartesian_positions_angstrom": [[-1.353, 9.882, -17.428], [-5.451, 5.809, -17.424], [-3.392, 3.748, -17.372], [-1.354, 1.714, -17.321], [-1.316, 5.802, -17.36], [2.747, 5.762, -17.336], [0.709, 3.744, -17.311], [0.714, 7.831, -17.331], [-3.381, 7.849, -17.354], [0.694, 9.883, -16.666], [4.783, 5.816, -16.65], [-3.35, 5.798, -16.654], [-1.359, 7.871, -16.607], [0.785, 5.736, -16.553], [-1.349, 3.773, -16.536], [2.766, 3.686, -16.555], [0.68, 1.712, -16.513], [2.721, 7.847, -16.458], [-0.362, 10.954, -15.055], [-2.386, 4.864, -14.983], [1.72, 9.014, -14.96], [3.814, 6.833, -14.898], [-4.506, 6.767, -15.006], [1.676, 4.753, -14.872], [-2.261, 8.879, -14.936], [-0.349, 2.836, -14.683], [-4.485, 4.806, -14.358], [3.78, 4.798, -14.352], [-0.264, 9.057, -14.169], [-0.514, 4.927, -14.135], [-2.48, 2.8, -14.082], [-0.289, 0.587, -14.092], [-2.629, 6.755, -14.088], [1.406, 3.208, -13.409], [1.585, 6.189, -13.438], [0.078, 5.943, -12.667], [3.059, 6.206, -12.526], [0.31, 9.152, -12.536], [2.992, 3.067, -12.575], [2.842, 9.179, -12.489], [-3.39, 6.309, -12.508], [-5.805, 6.281, -12.469], [0.04, 3.094, -12.314], [-0.051, 7.592, -11.566], [0.029, 10.782, -11.559], [-3.07, 4.656, -11.55], [3.096, 4.63, -11.484], [3.078, 7.696, -11.394], [-0.001, 4.634, -11.352], [-3.123, 7.76, -11.396], [0.014, 1.55, -11.328], [-1.514, 10.775, -10.412], [-1.546, 7.699, -10.392], [1.506, 7.657, -10.356], [-4.609, 4.63, -10.378], [-1.571, 4.645, -10.35], [4.605, 7.698, -10.302], [1.572, 4.631, -10.309], [1.553, 1.568, -10.253], [1.521, 9.234, -9.305], [-1.518, 9.244, -9.306], [-1.554, 6.175, -9.275], [4.622, 6.137, -9.274], [-1.556, 3.1, -9.261], [-4.611, 6.145, -9.254], [1.539, 6.159, -9.242], [1.551, 3.108, -9.215], [-0.003, 9.241, -8.182], [3.063, 9.238, -8.174], [-0.012, 6.162, -8.164], [3.087, 6.154, -8.162], [-0.001, 12.305, -8.165], [-3.075, 6.158, -8.158], [-3.052, 9.247, -8.163], [-0.009, 3.097, -8.152], [-0.002, 7.704, -7.09], [3.078, 7.7, -7.089], [-0.003, 1.542, -7.09], [-3.072, 7.702, -7.084], [-0.001, 10.772, -7.084], [-3.084, 4.616, -7.083], [3.088, 4.622, -7.077], [-0.008, 4.629, -7.074], [-4.617, 7.7, -5.992], [1.538, 7.698, -5.992], [4.617, 7.699, -5.989], [-1.537, 7.699, -5.986], [1.537, 10.775, -5.987], [1.541, 4.621, -5.987], [-1.544, 4.619, -5.983], [-1.536, 10.776, -5.982], [-1.54, 3.079, -4.902], [-1.54, 6.16, -4.902], [-4.618, 6.16, -4.906], [1.538, 3.08, -4.904], [1.539, 6.16, -4.904], [1.539, 9.236, -4.903], [-1.539, 9.236, -4.9], [4.619, 6.16, -4.902], [0.0, 0.0, -3.81], [0.0, 3.079, -3.81], [-3.079, 3.079, -3.81], [-3.079, 6.157, -3.81], [3.079, 3.079, -3.81], [3.079, 6.157, -3.81], [0.0, 6.157, -3.81], [0.0, 9.236, -3.81], [0.0, 1.539, -2.721], [0.0, 4.618, -2.721], [-3.079, 4.618, -2.721], [-3.079, 7.696, -2.721], [3.079, 4.618, -2.721], [3.079, 7.696, -2.721], [0.0, 7.696, -2.721], [0.0, 10.775, -2.721], [1.539, 10.775, -1.633], [1.539, 1.539, -1.633], [4.618, 7.696, -1.633], [-1.539, 4.618, -1.633], [-1.539, 7.696, -1.633], [4.618, 4.618, -1.633], [1.539, 4.618, -1.633], [1.539, 7.696, -1.633], [-4.618, 6.157, -0.544], [1.539, 3.079, -0.544], [-1.539, 3.079, -0.544], [-1.539, 6.157, -0.544], [-1.539, 9.236, -0.544], [4.618, 6.157, -0.544], [1.539, 6.157, -0.544], [1.539, 9.236, -0.544], [-3.079, 3.079, 0.544], [-3.079, 6.157, 0.544], [0.0, 0.0, 0.544], [0.0, 3.079, 0.544], [0.0, 6.157, 0.544], [0.0, 9.236, 0.544], [3.079, 3.079, 0.544], [3.079, 6.157, 0.544], [-3.079, 4.618, 1.633], [-3.079, 7.696, 1.633], [0.0, 1.539, 1.633], [0.0, 4.618, 1.633], [0.0, 7.696, 1.633], [0.0, 10.775, 1.633], [3.079, 4.618, 1.633], [3.079, 7.696, 1.633], [4.618, 7.696, 2.721], [-1.539, 4.618, 2.721], [-4.618, 4.618, 2.721], [1.539, 1.539, 2.721], [1.539, 4.618, 2.721], [1.539, 7.696, 2.721], [-1.539, 7.696, 2.721], [4.618, 4.618, 2.721], [-1.539, 3.079, 3.81], [-1.539, 6.157, 3.81], [-4.618, 6.157, 3.81], [1.539, 3.079, 3.81], [1.539, 6.157, 3.81], [1.539, 9.236, 3.81], [-1.539, 9.236, 3.81], [4.618, 6.157, 3.81], [0.002, -0.004, 4.898], [-0.002, 3.076, 4.896], [-3.078, 3.084, 4.896], [-3.079, 6.158, 4.9], [3.08, 3.07, 4.894], [3.08, 6.153, 4.898], [-0.001, 6.156, 4.899], [0.001, 9.234, 4.893], [3.078, 7.703, 5.98], [3.091, 4.601, 5.986], [-0.008, 4.612, 5.991], [-0.006, 7.701, 5.99], [0.009, 10.767, 5.99], [-0.0, 1.537, 5.992], [-3.086, 4.625, 6.0], [-3.079, 7.694, 6.0], [1.545, 4.596, 7.053], [1.539, 7.713, 7.061], [4.611, 7.694, 7.065], [-1.522, 10.746, 7.073], [-1.548, 4.624, 7.082], [-4.621, 7.689, 7.084], [-1.538, 7.703, 7.089], [1.534, 10.772, 7.095], [1.553, 6.153, 8.094], [4.62, 6.134, 8.132], [-1.566, 3.079, 8.165], [1.551, 3.065, 8.177], [-1.539, 6.173, 8.191], [1.536, 9.241, 8.2], [-4.642, 6.156, 8.208], [-1.509, 9.225, 8.219], [3.071, 6.116, 9.164], [0.066, 6.179, 9.203], [-0.025, 3.086, 9.218], [6.1, 6.155, 9.272], [-3.092, 6.164, 9.269], [3.068, 9.213, 9.282], [-3.057, 9.231, 9.278], [0.032, 9.226, 9.347], [0.002, 4.64, 10.238], [3.107, 7.589, 10.268], [3.022, 4.648, 10.333], [-0.061, 1.584, 10.35], [0.159, 7.661, 10.417], [-3.107, 4.602, 10.411], [-3.053, 7.711, 10.411], [-0.064, 10.789, 10.442], [-1.485, 4.948, 11.328], [-1.424, 7.3, 11.381], [1.495, 1.587, 11.39], [1.444, 4.556, 11.385], [-4.635, 4.816, 11.486], [4.53, 7.648, 11.476], [4.47, 4.733, 11.516], [1.78, 7.45, 11.587], [1.273, 3.049, 12.249], [-4.608, 6.35, 12.425], [4.891, 6.191, 12.438], [1.437, 5.939, 12.525], [3.122, 8.16, 12.694], [-1.134, 4.09, 12.762], [1.159, 10.057, 12.861], [3.678, 3.936, 12.841], [-0.912, 7.924, 12.884], [0.171, 3.147, 13.884], [0.244, 11.567, 13.902], [0.235, 6.947, 14.208], [4.215, 7.115, 14.181], [2.165, 9.124, 14.242], [-1.739, 9.03, 14.238], [2.453, 4.981, 14.231], [-1.882, 4.974, 14.379], [-3.893, 6.978, 14.436], [0.086, 1.28, 14.636], [0.34, 4.961, 14.968], [2.42, 2.86, 15.034], [-3.827, 4.901, 15.124], [2.288, 6.981, 15.033], [4.436, 5.083, 15.054], [-1.919, 2.932, 15.06], [0.272, 8.866, 15.129], [-1.828, 6.931, 15.126], [3.377, 5.991, 16.63], [-0.719, 10.096, 16.649], [1.278, 7.963, 16.706], [1.324, 3.918, 16.578], [-2.775, 8.041, 16.714], [-0.748, 5.936, 16.693], [-0.698, 1.908, 16.536], [-4.832, 5.936, 16.708], [-2.835, 3.88, 16.721], [3.352, 8.013, 17.479], [5.457, 5.986, 17.428], [1.282, 10.036, 17.514], [1.299, 5.944, 17.466], [3.385, 3.935, 17.445], [-0.732, 7.988, 17.515], [-0.715, 3.884, 17.437], [1.287, 1.892, 17.42], [-2.786, 5.96, 17.528], [2.336, 4.941, 19.055], [-1.75, 9.064, 19.095], [0.269, 6.964, 19.147], [0.293, 2.891, 19.06], [-3.798, 7.026, 19.121], [-1.773, 4.927, 19.135], [4.404, 6.992, 19.068], [0.268, 11.078, 19.155], [2.329, 9.031, 19.154], [2.332, 6.97, 19.902], [4.375, 4.944, 19.882], [0.288, 9.023, 19.953], [0.28, 4.922, 19.935], [2.34, 2.91, 19.891], [-1.758, 6.988, 19.94], [-1.759, 2.886, 19.9], [0.292, 0.839, 19.888], [-3.816, 4.932, 19.944]]}, "structure_relaxed_in_r2scan": {"lattice_angstrom": [[6.157, 6.157, 0.0], [-6.157, 6.157, 0.0], [-1.589, 2.239, 39.021]], "species": ["W", "W", "W", "W", "W", "W", "W", "W", "W", "N", "N", "N", "N", "N", "N", "N", "N", "N", "W", "W", "W", "W", "W", "W", "W", "W", "N", "N", "N", "N", "N", "N", "N", "N", "N", "Si", "Si", "Si", "Si", "Si", "Si", "Si", "Si", "C", "C", "C", "C", "C", "C", "C", "C", "Si", "Si", "Si", "Si", "Si", "Si", "Si", "Si", "C", "C", "C", "C", "C", "C", "C", "C", "Si", "Si", "Si", "Si", "Si", "Si", "Si", "Si", "C", "C", "C", "C", "C", "C", "C", "C", "Si", "Si", "Si", "Si", "Si", "Si", "Si", "Si", "C", "C", "C", "C", "C", "C", "C", "C", "Si", "Si", "Si", "Si", "Si", "Si", "Si", "Si", "C", "C", "C", "C", "C", "C", "C", "C", "Si", "Si", "Si", "Si", "Si", "Si", "Si", "Si", "C", "C", "C", "C", "C", "C", "C", "C", "Si", "Si", "Si", "Si", "Si", "Si", "Si", "Si", "C", "C", "C", "C", "C", "C", "C", "C", "Si", "Si", "Si", "Si", "Si", "Si", "Si", "Si", "C", "C", "C", "C", "C", "C", "C", "C", "Si", "Si", "Si", "Si", "Si", "Si", "Si", "Si", "C", "C", "C", "C", "C", "C", "C", "C", "Si", "Si", "Si", "Si", "Si", "Si", "Si", "Si", "C", "C", "C", "C", "C", "C", "C", "C", "Si", "Si", "Si", "Si", "Si", "Si", "Si", "Si", "C", "C", "C", "C", "C", "C", "C", "C", "Si", "Si", "Si", "Si", "Si", "Si", "Si", "Si", "N", "N", "N", "N", "N", "N", "N", "N", "N", "W", "W", "W", "W", "W", "W", "W", "W", "W", "N", "N", "N", "N", "N", "N", "N", "N", "N", "W", "W", "W", "W", "W", "W", "W", "W", "W", "N", "N", "N", "N", "N", "N", "N", "N", "N", "W", "W", "W", "W", "W", "W", "W", "W", "W", "N", "N", "N", "N", "N", "N", "N", "N", "N"], "cartesian_positions_angstrom": [[-1.243, 9.939, -17.482], [-5.337, 5.827, -17.512], [-3.302, 3.8, -17.37], [-1.284, 1.824, -17.261], [-1.227, 5.881, -17.366], [2.835, 5.805, -17.361], [0.769, 3.791, -17.346], [0.781, 7.839, -17.322], [-3.301, 7.912, -17.476], [0.737, 9.953, -16.682], [4.871, 5.875, -16.693], [-3.3, 5.871, -16.687], [-1.291, 7.916, -16.648], [0.896, 5.752, -16.521], [-1.313, 3.869, -16.545], [2.879, 3.737, -16.622], [0.858, 1.638, -16.78], [2.765, 7.935, -16.463], [-0.292, 11.019, -15.08], [-2.387, 4.928, -14.992], [1.759, 9.044, -14.992], [3.85, 6.911, -14.922], [-4.536, 6.914, -15.091], [1.802, 4.688, -14.896], [-2.236, 8.93, -14.978], [-0.334, 2.872, -14.58], [-4.453, 4.887, -14.332], [3.847, 4.836, -14.347], [-0.236, 9.116, -14.187], [-0.64, 4.986, -14.05], [-2.512, 2.839, -14.08], [-0.239, 0.649, -14.094], [-2.704, 6.845, -14.119], [1.369, 3.199, -13.303], [1.597, 6.09, -13.423], [0.084, 5.93, -12.669], [3.084, 6.186, -12.55], [0.31, 9.159, -12.54], [2.995, 3.063, -12.589], [2.85, 9.192, -12.472], [-3.409, 6.3, -12.516], [-5.8, 6.273, -12.46], [0.023, 3.086, -12.229], [-0.044, 7.59, -11.574], [0.024, 10.776, -11.544], [-3.058, 4.66, -11.529], [3.108, 4.62, -11.472], [3.079, 7.688, -11.403], [-0.006, 4.648, -11.311], [-3.108, 7.75, -11.396], [0.006, 1.524, -11.291], [-1.52, 10.761, -10.408], [-1.542, 7.692, -10.403], [1.511, 7.646, -10.372], [-4.608, 4.625, -10.374], [-1.569, 4.655, -10.339], [4.596, 7.687, -10.304], [1.582, 4.632, -10.317], [1.561, 1.56, -10.261], [1.523, 9.224, -9.298], [-1.516, 9.231, -9.293], [-1.556, 6.181, -9.257], [4.62, 6.13, -9.265], [-1.557, 3.097, -9.256], [-4.608, 6.141, -9.243], [1.545, 6.159, -9.236], [1.552, 3.102, -9.214], [-0.002, 9.238, -8.184], [3.067, 9.235, -8.176], [-0.01, 6.16, -8.167], [3.09, 6.149, -8.162], [-0.003, 12.304, -8.168], [-3.074, 6.159, -8.156], [-3.052, 9.24, -8.167], [-0.01, 3.094, -8.158], [0.005, 7.702, -7.084], [3.079, 7.697, -7.085], [-0.003, 1.54, -7.085], [-3.075, 7.7, -7.074], [0.0, 10.77, -7.079], [-3.085, 4.616, -7.077], [3.088, 4.615, -7.072], [-0.007, 4.626, -7.07], [-4.619, 7.7, -5.991], [1.542, 7.696, -5.99], [4.616, 7.698, -5.99], [-1.535, 7.699, -5.99], [1.536, 10.774, -5.987], [1.541, 4.618, -5.989], [-1.544, 4.617, -5.985], [-1.535, 10.774, -5.984], [-1.539, 3.078, -4.899], [-1.54, 6.159, -4.901], [-4.618, 6.16, -4.902], [1.538, 3.08, -4.9], [1.539, 6.157, -4.9], [1.54, 9.235, -4.899], [-1.539, 9.235, -4.897], [4.619, 6.159, -4.9], [0.0, 0.0, -3.81], [0.0, 3.079, -3.81], [-3.079, 3.079, -3.81], [-3.079, 6.157, -3.81], [3.079, 3.079, -3.81], [3.079, 6.157, -3.81], [0.0, 6.157, -3.81], [0.0, 9.236, -3.81], [0.0, 1.539, -2.721], [0.0, 4.618, -2.721], [-3.079, 4.618, -2.721], [-3.079, 7.696, -2.721], [3.079, 4.618, -2.721], [3.079, 7.696, -2.721], [0.0, 7.696, -2.721], [0.0, 10.775, -2.721], [1.539, 10.775, -1.633], [1.539, 1.539, -1.633], [4.618, 7.696, -1.633], [-1.539, 4.618, -1.633], [-1.539, 7.696, -1.633], [4.618, 4.618, -1.633], [1.539, 4.618, -1.633], [1.539, 7.696, -1.633], [-4.618, 6.157, -0.544], [1.539, 3.079, -0.544], [-1.539, 3.079, -0.544], [-1.539, 6.157, -0.544], [-1.539, 9.236, -0.544], [4.618, 6.157, -0.544], [1.539, 6.157, -0.544], [1.539, 9.236, -0.544], [-3.079, 3.079, 0.544], [-3.079, 6.157, 0.544], [0.0, 0.0, 0.544], [0.0, 3.079, 0.544], [0.0, 6.157, 0.544], [0.0, 9.236, 0.544], [3.079, 3.079, 0.544], [3.079, 6.157, 0.544], [-3.079, 4.618, 1.633], [-3.079, 7.696, 1.633], [0.0, 1.539, 1.633], [0.0, 4.618, 1.633], [0.0, 7.696, 1.633], [0.0, 10.775, 1.633], [3.079, 4.618, 1.633], [3.079, 7.696, 1.633], [4.618, 7.696, 2.721], [-1.539, 4.618, 2.721], [-4.618, 4.618, 2.721], [1.539, 1.539, 2.721], [1.539, 4.618, 2.721], [1.539, 7.696, 2.721], [-1.539, 7.696, 2.721], [4.618, 4.618, 2.721], [-1.539, 3.079, 3.81], [-1.539, 6.157, 3.81], [-4.618, 6.157, 3.81], [1.539, 3.079, 3.81], [1.539, 6.157, 3.81], [1.539, 9.236, 3.81], [-1.539, 9.236, 3.81], [4.618, 6.157, 3.81], [0.001, -0.0, 4.903], [-0.002, 3.079, 4.897], [-3.078, 3.085, 4.9], [-3.078, 6.16, 4.904], [3.08, 3.073, 4.899], [3.08, 6.156, 4.9], [-0.002, 6.159, 4.903], [-0.0, 9.233, 4.897], [3.079, 7.705, 5.979], [3.092, 4.606, 5.982], [-0.009, 4.614, 5.986], [-0.009, 7.702, 5.99], [0.008, 10.768, 5.985], [0.001, 1.543, 5.989], [-3.082, 4.627, 5.997], [-3.077, 7.695, 5.998], [1.543, 4.602, 7.052], [1.538, 7.714, 7.062], [4.612, 7.698, 7.069], [-1.523, 10.755, 7.077], [-1.544, 4.626, 7.089], [-4.62, 7.694, 7.086], [-1.54, 7.706, 7.099], [1.534, 10.775, 7.094], [1.549, 6.156, 8.088], [4.616, 6.142, 8.129], [-1.561, 3.081, 8.163], [1.554, 3.072, 8.161], [-1.538, 6.173, 8.195], [1.537, 9.243, 8.184], [-4.637, 6.158, 8.199], [-1.516, 9.233, 8.211], [3.065, 6.13, 9.166], [0.075, 6.184, 9.218], [-0.013, 3.086, 9.219], [6.098, 6.163, 9.272], [-3.096, 6.162, 9.28], [3.064, 9.211, 9.281], [-3.064, 9.239, 9.282], [0.034, 9.232, 9.339], [0.018, 4.634, 10.232], [3.098, 7.603, 10.259], [3.029, 4.66, 10.318], [-0.057, 1.583, 10.339], [0.159, 7.682, 10.411], [-3.108, 4.588, 10.411], [-3.057, 7.712, 10.395], [-0.06, 10.794, 10.421], [-1.473, 4.929, 11.31], [-1.431, 7.296, 11.344], [1.497, 1.587, 11.388], [1.463, 4.575, 11.384], [-4.642, 4.822, 11.482], [4.525, 7.641, 11.455], [4.482, 4.751, 11.497], [1.793, 7.469, 11.624], [1.324, 3.058, 12.236], [-4.602, 6.352, 12.418], [4.891, 6.191, 12.418], [1.448, 5.951, 12.521], [3.17, 8.165, 12.688], [-1.096, 4.124, 12.778], [1.146, 10.073, 12.874], [3.728, 3.943, 12.83], [-0.996, 7.85, 12.9], [0.24, 3.218, 13.883], [0.333, 11.567, 13.983], [0.216, 6.975, 14.24], [4.217, 7.093, 14.181], [2.186, 9.103, 14.248], [-1.743, 9.023, 14.222], [2.498, 4.996, 14.249], [-1.868, 4.985, 14.418], [-3.769, 6.907, 14.416], [0.142, 1.317, 14.423], [0.368, 4.993, 14.989], [2.471, 2.835, 15.044], [-3.814, 4.849, 15.154], [2.246, 7.056, 15.042], [4.551, 5.005, 15.073], [-1.876, 2.906, 15.06], [0.268, 8.926, 15.133], [-1.791, 6.916, 15.215], [3.455, 6.048, 16.538], [-0.714, 10.073, 16.696], [1.242, 7.964, 16.716], [1.379, 3.934, 16.55], [-2.741, 8.031, 16.743], [-0.728, 5.9, 16.734], [-0.544, 1.861, 16.389], [-4.813, 5.918, 16.701], [-2.785, 3.851, 16.752], [3.114, 8.105, 17.609], [5.46, 6.021, 17.42], [1.217, 10.111, 17.6], [1.3, 5.957, 17.476], [3.421, 3.915, 17.475], [-0.723, 7.92, 17.562], [-0.588, 3.794, 17.372], [1.435, 1.74, 17.477], [-2.729, 5.844, 17.627], [2.279, 5.021, 19.104], [-1.784, 9.155, 19.161], [0.183, 6.986, 19.229], [0.385, 2.806, 18.985], [-3.75, 7.001, 19.187], [-1.845, 4.731, 19.267], [4.343, 7.013, 18.944], [0.219, 11.11, 19.225], [2.214, 9.079, 19.248], [2.195, 7.067, 20.003], [4.275, 5.063, 19.872], [0.216, 9.057, 20.049], [0.124, 5.025, 20.015], [2.298, 3.01, 19.93], [-1.83, 7.17, 20.017], [-1.495, 2.713, 19.727], [0.393, 0.777, 19.981], [-3.841, 4.976, 20.063]]}}], "notes_on_the_results": {"notes": ["at electron barriers under 0.02 eV the Fermi level is inside r²SCAN's own conduction band, whose electrons may hold the barrier up", "a negative interface energy may mean that the two crystals gain by reacting, or may come from where a free chemical potential was put in its range. The barrier is that of the arrangements found, and another search could give a different one", "the search could add or remove atoms at the chemical potentials given, as if from a reservoir, and the interface energy includes what that gained; had the two crystals been their only source, with pure elements left over, the same cells would give 0.58 J/m², or less if those elements reacted in turn"]}, "run_times": ["structure search with the learned potential PET-MAD, 3 runs (129 to 282 atoms): 478 to 1,037 s each on 16 vCPUs (AMD EPYC, Intel Xeon).", "r²SCAN relaxation in our DFT code, 2 runs (129 to 282 atoms): 207 to 1,233 s each on 16 vCPUs (Intel Xeon).", "r²SCAN single point in our DFT code (129 atoms): 257 s on 16 vCPUs (Intel Xeon).", "r²SCAN single point in our DFT code (282 atoms): 370 s on 16 vCPUs (AMD EPYC)."]}